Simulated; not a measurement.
{"formula": "BiTeO4", "space_group": "C2", "property": "point defect", "of": {"defect": "O vacancy", "site": ["O", "4c", 0.0989, 0.3019, 0.3584]}, "method": {"name": "DD-RSH-CAM supercell at one k-point, with the atoms held where r²SCAN left them after a search in PBEsol, and corrected for its size", "program": "VASP 6.6.1, with our DFT code for the band gap and the permittivities, and pydefect 0.10.1 for the correction", "known_error": "Seven anion vacancies' levels were 0.2 eV from measured ones on average."}, "notes": ["In our tests on nine oxides of Zn, Cd or main-group metals, DD-RSH-CAM's gap was always wider than the measured one, by 0.7 eV on average. So this gap may be too wide, and levels may lie nearer one edge or both than is given.", "The remaining notes are on the crystal's structure and ground state.", "With spin–orbit coupling a gap in r²SCAN is usually too narrow, so it needn't be nearer the real one than the gap without."], "caution": "Some of these results are doubtful; see the notes after them.", "values": {"host_band_gap_eV": 4.47, "stable_charges": null, "transition_levels": [{"charges": "+2/0", "above_valence_band_eV": 2.13, "below_conduction_band_eV": 2.34}, {"charges": "0/-2", "above_valence_band_eV": null, "below_conduction_band_eV": null}]}, "structure": {"cell": {"a": 12.788, "b": 5.608, "c": 10.306, "beta": 114.56}, "sites": [["Bi", "2a", 0, 0, 0], ["Bi", "2b", 0, 0.0673, 0.5], ["Bi", "4c", 0.2251, 0.5085, 0.0986], ["Te", "4c", -0.0006, 0.552, 0.2493], ["Te", "4c", 0.2328, 0.6301, 0.6354], ["O", "4c", 0.0685, 0.767, 0.4058], ["O", "4c", 0.0784, 0.331, 0.9065], ["O", "4c", 0.1003, 0.6675, 0.1662], ["O", "4c", 0.0989, 0.3019, 0.3584], ["O", "4c", 0.1033, 0.7924, 0.874], ["O", "4c", 0.111, 0.4527, 0.6699], ["O", "4c", 0.1833, 0.9416, 0.6541], ["O", "4c", 0.1849, 0.148, 0.1585]], "relaxed_in": "r²SCAN", "starting_structure": "a calculated one from the Alexandria database"}, "ground_state": {"method": "r²SCAN", "program": "our DFT code", "energy_above_hull_meV_per_atom": 0, "magnetic_order": "none"}, "notes_on_the_results": {"notes": ["Charges from +2 to −2 were calculated, in a supercell of 72 atoms whose images lie 10.3 Å apart. There, at one mean-value k-point, away from Γ, VASP relaxed 17 defect structures with PBEsol, and then, with r²SCAN, the best at each charge that the defect held. A relaxation stops, often at its first step in the second functional, once it is predicted to gain under 4 meV more in the first or 8 meV in the second, and that gain is counted. One that runs out of steps may have up to 50 meV left. The size correction (after Kumagai and Oba) uses a static permittivity of 24 to 67 by axis. Of three sites it is on the one that is lowest at a charge of 0, by 0.16 and 0.29 eV in PBEsol. Its other charges were started only there, and on another site its levels may differ. Of the eight sites that O has, only three were calculated.", "VASP then ran DD-RSH-CAM on five of the defect's structures and on the perfect cell, with the atoms held. Those are the states that were stable in r²SCAN or might become so, and the hybrid hasn't tested any other charge. The valence-band top is the perfect cell's highest level, moved by r²SCAN's step from its k-point to the true top, and the gap of 4.5 eV is DD-RSH-CAM's by our DFT code. These values leave out spin–orbit coupling, which narrows the ground state's gap by 0.18 eV. DD-RSH-CAM's share of exact exchange falls from 100% at short range to 19% at long range, which is the inverse of the crystal's electronic permittivity, and is half way between at 0.4 Å.", "The study in r²SCAN has these doubts. At a charge of −2, but for the move of the conduction-band bottom to HSE06's, electrons are bound hardly more deeply than in the perfect crystal, if at all, and may lie on the host. So that charge isn't counted. A separate search, for the crystal's doping limits, found this defect lower, with a formation energy at the valence-band top of 11.53 eV at a charge of −4, though perhaps on another site. So a stable charge or a level may be missing or wrong here. Whether a charge more negative than 0 is stable isn't known, since that turns on an energy that this method can't give. The hybrid ran only on its structures, so a level beside a charge of −2 isn't settled here either.", "As the Fermi level rises through the gap, the defect's charge seems to go from +2 to 0, then −2. (+2/0) lies 2.13 eV above the valence-band top and 2.34 eV below the conduction-band bottom. It takes more than one electron at once (negative U), and there the charge +1 lies 0.23 eV higher. (0/−2) isn't settled, and came out 3.18 eV above the valence-band top and 1.29 eV below the conduction-band bottom. It takes more than one electron at once (negative U), and there the charge −1 lies 0.86 eV higher.", "Counting from the valence-band top, the study from r²SCAN's energies, in HSE06's gap of 3.7 eV, has (+2/0) at 1.59 eV; (0/−2) at 2.69 eV. That puts (+2/0) 2.15 eV and (0/−2) 1.05 eV below HSE06's conduction-band bottom. Not all of that study's levels are settled.", "At a charge of 0, its nearest Te (at first 1.91 Å away) moves about 0.1 Å inwards. At a charge of −2, its nearest Te (at first 1.91 Å away) moves about 0.1 Å inwards. At a charge of +2, its nearest Te (at first 1.91 Å away) moves about 0.35 Å outwards.", "At a charge of 0, DD-RSH-CAM leaves a force of 1.1 eV/Å, net of any in the perfect cell, on an atom, so that state might gain up to some tenths of an eV by relaxing.", "Another form of this crystal is 4 meV per atom lower, so this one may be unstable to a distortion that this supercell can't hold.", "The remaining notes are on the crystal's structure and ground state.", "Without spin–orbit coupling, a wide gap in r²SCAN of an oxide of Bi is typically within about 10% of the measured edge of absorption."]}, "run_times": {"this_property": ["Our DFT code, r²SCAN DFPT permittivity and Born charges with their ground state (24 atoms, 30 k-points, further k-points of its own for the field's response): 38 s on 16 vCPUs (AMD EPYC).", "Our DFT code, RPA@r²SCAN dielectric matrix at one q-point with its ground state (24 atoms, 3 k-points, 1,402 empty bands, 150 eV screening cutoff): 2.2 min on 16 vCPUs (AMD EPYC).", "Our DFT code, DD-RSH-CAM single point (24 atoms, 30 k-points): 3.6 min on 16 vCPUs (AMD EPYC).", "Our DFT code, DD-RSH-CAM's screened stand-in single point with band energies (24 atoms, 30 k-points, bands at 4 k-points): 4.8 min on 16 vCPUs (AMD EPYC).", "Our DFT code, r²SCAN single point (24 atoms, 30 k-points): 22 s on 4 vCPUs (AMD EPYC).", "Our DFT code, HSE06 single point with band energies (24 atoms, 30 k-points, bands at 4 k-points): 3.7 min on 16 vCPUs (AMD EPYC).", "Our DFT code, r²SCAN single point with band energies (24 atoms, 60 k-points, bands at 4 k-points): 12 s on 16 vCPUs (AMD EPYC).", "Our DFT code, r²SCAN DFPT Γ-point phonons, permittivity and Born charges with their ground state (24 atoms, 30 k-points, further k-points of its own for the field's response): 97 s on 16 vCPUs (AMD EPYC).", "pydefect, finite-size charge corrections, 20 runs: 2 to 3 s each on 4 vCPUs, summing to 48 s.", "Its runs, timed or not, include those on the perfect crystal, and the semilocal search for the defect's structures."]}}